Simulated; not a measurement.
{"formula": "C11H9F2N3O", "space_group": "P-1", "property": "Bader charges", "method": {"name": "r²SCAN+rVV10, with Bader's analysis of the density", "program": "our DFT code", "known_error": "In our tests on over 100 crystals, our DFT code's and VASP's mean charges of an element differed by 0.01 e in the median, and by about 0.3 e at most, in perchlorates, where our DFT code's match a calculation with all the electrons."}, "notes": ["Sites are numbered by element in the order of the structure's list, and are given only where an element's atoms differ by 0.05 e or more.", "A Bader charge is not an oxidation state: in a salt it's usually smaller, and in an alloy it also counts how the atoms share the space.", "Our own script averages the atoms' charges, and gives any maximum of the density on a bond between two like atoms of a non-metal or metalloid to those atoms.", "The remaining notes are on the crystal's structure and ground state.", "In a crystal of molecules, the gap in r²SCAN+rVV10 was typically 35 to 45% narrower than by G₀W₀ in our tests."], "values": {"mean_charges_e": {"C": 0.41, "H": 0.11, "O": -1.19, "N": -0.97, "F": -0.69}, "charges_of_unlike_sites_e": {"C1": 1.03, "C2": 0.0, "C3": 0.48, "C4": 0.36, "C5": 0.07, "C6": 0.49, "C7": -0.02, "C8": -0.02, "C9": 0.02, "C10": 1.05, "C11": 1.04, "H1": 0.09, "H2": 0.06, "H3": 0.07, "H4": 0.13, "H5": 0.1, "H6": 0.18, "H7": 0.11, "H8": 0.12, "H9": 0.12, "N1": -0.9, "N2": -0.74, "N3": -1.27}, "mean_basin_volumes_Å3": {"C": 9.0, "H": 6.1, "O": 17.4, "N": 13.8, "F": 16.0}}, "structure": {"cell": {"a": 6.777, "b": 7.336, "c": 11.017, "alpha": 103.58, "beta": 89.84, "gamma": 110.63}, "sites": [["C", "2i", 0.0449, 0.2012, 0.2367], ["C", "2i", 0.0463, 0.2357, 0.1089], ["C", "2i", 0.0734, 0.2912, 0.868], ["C", "2i", 0.0943, 0.8092, 0.5551], ["C", "2i", 0.1195, 0.7431, 0.0816], ["C", "2i", 0.1276, 0.7687, 0.9613], ["C", "2i", 0.1354, 0.7895, 0.6857], ["C", "2i", 0.236, 0.2689, 0.0512], ["C", "2i", 0.253, 0.2976, 0.9314], ["C", "2i", 0.342, 0.8672, 0.3862], ["C", "2i", 0.4557, 0.6352, 0.3854], ["H", "2i", 0.0617, 0.298, 0.4866], ["H", "2i", 0.1014, 0.9612, 0.5588], ["H", "2i", 0.1584, 0.6481, 0.682], ["H", "2i", 0.258, 0.7497, 0.1339], ["H", "2i", 0.2818, 0.9097, 0.732], ["H", "2i", 0.3081, 0.9923, 0.3679], ["H", "2i", 0.371, 0.2702, 0.1042], ["H", "2i", 0.3981, 0.3206, 0.8853], ["H", "2i", 0.4589, 0.4662, 0.6371], ["O", "2i", 0.1927, 0.1682, 0.2779], ["N", "2i", 0.2542, 0.7743, 0.4745], ["N", "2i", 0.3252, 0.6237, 0.4754], ["N", "2i", 0.4712, 0.7827, 0.3271], ["F", "2i", 0.0873, 0.32, 0.7516], ["F", "2i", 0.3159, 0.802, 0.9128]], "relaxed_in": "r²SCAN+rVV10", "starting_structure": "a measured one from the Crystallography Open Database"}, "ground_state": {"method": "r²SCAN+rVV10", "program": "our DFT code", "energy_above_hull_meV_per_atom": 327, "magnetic_order": "none"}, "notes_on_the_results": {"notes": ["The remaining notes are on the crystal's structure and ground state.", "Its volume ends 8% smaller than in the measured structure from which it began. The calculation leaves out thermal and zero-point expansion."]}, "run_times": {"this_property": ["Our DFT code, r²SCAN+rVV10 single point with Bader charges (52 atoms, 90 k-points): 31 s on 16 vCPUs (Intel Xeon)."]}}